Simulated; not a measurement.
{"formula": "GaRuSbO6", "space_group": "P4_2nm", "property": "surface energy and band edges", "of": {"face": "(1 1 0)", "termination": "O (out of 3 O), with 2 O (out of 3 O) at 0.72 Å and Ga2Ru2Sb2O6 at 1.97 Å beneath it as cut"}, "method": {"name": "r²SCAN on a slab", "program": "dft", "known_error": "Magnets with a gap are untested, and on ten faces of other crystals ionisation energies were on average 0.8 eV too low in r²SCAN and 0.4 eV off in HSE06, and up to 1.7 and 1.1 too low."}, "notes": ["The slab was started in the crystal's magnetic order, and no other was tried at the face.", "The band edges are the crystal's own, and leave out the face's states in the gap.", "The moments are sizes, for each element's outermost atoms, however deep those lie. Each is within a sphere whose radius is about 0.4 of its atom's shortest bond, so a change in that bond at the face changes the value by that alone.", "The cut isn't flat, but goes round some atoms.", "The cut breaks 6.7 Ga–O (1.97 to 1.99 Å) and 6.7 Sb–O (1.99 to 2.00 Å) bonds per nm², for the two new faces together.", "The slab's atoms weren't shaken in DFT, so any distortion that orders the orbitals at the face may have been missed. In our tests with a U on six faces whose ions have a choice of orbitals, shaking lowered two surface energies, by 12 and 23%.", "The slab is bare and stoichiometric. A learned potential (PET-OMat) chose its cut and starting positions, from which r²SCAN relaxed it, with its middle held. A reconstruction may have been missed.", "The values leave out spin–orbit coupling.", "The remaining notes are on the crystal's structure and ground state.", "The magnetic orders were compared without spin–orbit coupling, which is strong on Ru, and can change which is lowest.", "r²SCAN can choose the wrong magnetic order, or give one to a crystal that really has none."], "caution": "The crystal's structure or ground state is in some doubt; see the notes after the results.", "values": {"surface_energy_J_per_m2": 1.53, "ionisation_energy_eV": 6.48, "electron_affinity_eV": 5.66, "gap_at_face_eV": 0.36, "empty_surface_states_below_conduction_bottom_eV": 0.47, "tensile_surface_stress_averaged_over_directions_N_per_m": 0.4, "outer_atoms_move_out_from_slab_middle_A": {"O": -0.08}, "moment_within_spheres_of_topmost_atoms_μB": {"Ru": {"least": 0.39, "greatest": 1.26}}, "their_moment_within_spheres_in_the_crystal_μB": {"Ru": 1.14}}, "structure": {"cell": {"a": 4.57, "c": 9.261}, "sites": [["Ga", "2a", 0, 0, 0], ["Ru", "2a", 0, 0, 0.3334], ["Sb", "2a", 0, 0, 0.6668], ["O", "4c", 0.1922, 0.1922, 0.1643], ["O", "4c", 0.1949, 0.1949, 0.4994], ["O", "4c", 0.1956, 0.1956, 0.8336]], "relaxed_in": "r²SCAN", "starting_structure": "a calculated one from the Alexandria database", "slab": {"atoms": 216, "thickness_A": 19.4, "surface_cell": {"a": 6.46, "b": 18.52, "gamma": 90.0}}}, "ground_state": {"method": "r²SCAN", "program": "dft", "energy_above_hull_meV_per_atom": 9, "magnetic_order": "antiferromagnetic"}, "notes_on_the_results": {"notes": ["HSE06 wasn't run on this slab, and so gives no band edges, but it gives the crystal a gap of 2.33 eV.", "Another cut of this face gives 1.28 J/m².", "The remaining notes are on the crystal's structure and ground state.", "Without a U, the gap in r²SCAN of a compound with moments on an open d shell can be several times too narrow."]}, "run_times": {"this_property": ["The learned potential PET-OMat, first guess at the structure, which DFT may not use (36 atoms): 14 s on 4 vCPUs (AMD EPYC).", "The learned potential PET-OMat, screening and relaxations of candidate slabs, 6 runs: from 10 s (at most 96 atoms) to 12 min (at most 200 atoms, 9 faces) on 16 vCPUs (AMD EPYC), summing to 22 min.", "r²SCAN relaxation in a fixed cell, 8 runs (spin-polarised, cell with vacuum): from 3.0 min (108 atoms, 9 k-points, 8 steps) to 9.8 min (180 atoms, 9 k-points, 6 steps) on 16 vCPUs (AMD EPYC), summing to 45 min.", "r²SCAN relaxation in a fixed cell, 3 runs (spin-polarised, cell with vacuum): from 4.1 min (216 atoms, 8 k-points, 8 steps) to 9.9 min (180 atoms, 16 k-points, 7 steps) on 32 vCPUs, summing to 18 min.", "r²SCAN single point, 17 runs (spin-polarised): from 27 s (36 atoms, 96 k-points) to 6.8 min (180 atoms, 12 k-points, cell with vacuum) on 16 vCPUs, summing to 63 min.", "r²SCAN single point, 2 runs (180 atoms, 36 k-points, spin-polarised, cell with vacuum): 19 to 28 min each on 32 vCPUs (Intel Xeon).", "r²SCAN single point with band energies, 5 runs (spin-polarised): from 16 s (36 atoms, 75 k-points, bands at 1 k-point) to 14 min (216 atoms, 10 k-points, bands at 10 k-points, cell with vacuum) on 16 vCPUs, summing to 45 min.", "r²SCAN single point with band energies (36 atoms, 32 k-points, bands at 1 k-point, spin-polarised): 33 s on 4 vCPUs (Intel Xeon).", "HSE06 single point with band energies (36 atoms, 32 k-points, bands at 4 k-points, spin-polarised): 68 s on 32 vCPUs (AMD EPYC).", "HSE06 single point, 2 runs (108 atoms, 4 k-points, spin-polarised, cell with vacuum): 8.9 to 10 min each on 16 vCPUs (AMD EPYC).", "HSE06 single point (108 atoms, 6 k-points, spin-polarised, cell with vacuum): 9.8 min on 32 vCPUs (Intel Xeon).", "Together these used 92 vCPU-hours.", "These runs were for 5 cuts of its faces together."]}}